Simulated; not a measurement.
{"formula": "Cs2UCl7", "space_group": "C2/c", "property": "relaxed structure and formation energy", "method": {"name": "r²SCAN+U (U = 1 eV on uranium)", "program": "dft", "known_error": "On oxides and halides of Ce and uranium in our tests, it missed measured formation enthalpies by 0.04 eV per atom on average."}, "notes": ["A learned potential took the relaxation's first steps, and DFT finished it. No distortion of lower symmetry was looked for, except any that an order of spins or orbitals brings, so the crystal may be unstable against one.", "The values with spin–orbit coupling rest on a further run, with no atom moved and the spins started along c. All the others leave it out.", "The hull is built from a list of measured and predicted phases of these elements, in the same method. Most of those were relaxed by a learned potential and then loosely by DFT, which in a few left the potential's cell as it was.", "The energies of the metals with a U, and of O₂, F₂ and Cl₂, each have a shift that is fitted to measured formation enthalpies.", "A label such as Cl1 counts that element's sites, in the structure's order.", "The formation energy is relative to bcc Cs, uranium's fitted energy and Cl₂'s fitted energy.", "Our list of phases has no other structure of this formula, so none was compared.", "The moments on uranium are the spins alone, without the orbital moment, which opposes the spin and is usually as large or larger. The real moments on uranium, and their order, may be quite different, or they may vanish.", "Uranium has no stable isotope, so this crystal is radioactive.", "The formation energy isn't corrected for spin–orbit coupling.", "In our tests on UO₂, CeO₂ and CeF₃, the gap in r²SCAN+U was about 1 to 3 eV too narrow (against the measured gaps in Chen and Kaltsoyannis, J. Phys. Chem. C 126, 11426, 2022; Lukens et al., Chemical Science, 2023; and Itoh et al., Journal of Luminescence, 2009).", "With spin–orbit coupling a gap in r²SCAN+U is usually too narrow, so it needn't be nearer the real one than the gap without.", "r²SCAN+U can choose the wrong magnetic order, or give one to a crystal that really has none."], "caution": "Some of these results are doubtful; see the notes after them.", "values": {"formation_energy_eV_per_atom": -2.039, "energy_above_hull_meV_per_atom": 48, "band_gap_eV": 1.25, "gap_is_direct": false, "least_direct_gap_eV": 1.29, "density_g_per_cm3": 3.63, "volume_Å3_per_atom": 34.44, "magnetic_order": "ferromagnetic", "kind_of_order_is_decided_in_this_method": false, "net_moment_μB_per_formula_unit": 1.0, "band_gap_with_spin_orbit_eV": 1.1, "dimensions_of_bonding": 3, "is_polar": false, "nearest_neighbours_Å": {"U–Cl": 2.54, "Cs–Cl": 3.43}, "neighbours": {"Cs": "9 Cl at 3.43 to 3.95 Å [1 more Cl at 4.52 Å]", "U": "7 Cl (2 at 2.54, 3 at 2.61 and 2 at 2.74 Å) [UCl₇ pentagonal bipyramid]", "Cl1": "1 U at 2.61 Å and 2 Cs at 3.43 Å", "Cl2": "1 U at 2.74 Å and 3 Cs (1 at 3.44, 1 at 3.60 and 1 at 3.61 Å)", "Cl3": "1 U at 2.54 Å and 3 Cs (1 at 3.89, 1 at 3.94 and 1 at 3.95 Å)", "Cl4": "1 U at 2.61 Å and 2 Cs at 3.53 and 3.55 Å"}, "lowest_mixture_of_other_formulas": [{"formula": "CsUCl6", "space_group": "R-3m", "share_of_atoms": 0.8, "formation_energy_eV_per_atom": -2.049, "structure_is_from": "Alexandria"}, {"formula": "CsCl", "space_group": "Pm-3m", "share_of_atoms": 0.2, "formation_energy_eV_per_atom": -2.236, "structure_is_from": "the Materials Project"}], "energy_above_that_mixture_meV_per_atom": 48}, "structure": {"cell": {"a": 18.038, "b": 8.317, "c": 12.442, "beta": 132.43}, "sites": [["Cs", "8f", 0.1502, 0.1653, 0.2335], ["U", "4e", 0, 0.7072, 0.25], ["Cl", "4e", 0, 0.3938, 0.25], ["Cl", "8f", 0.0839, 0.0223, 0.9196], ["Cl", "8f", 0.0925, 0.3001, 0.6616], ["Cl", "8f", 0.1686, 0.3774, 0.0064]], "relaxed_in": "r²SCAN+U (U = 1 eV on uranium)", "before_relaxation": {"source": "a calculated one from the Alexandria database", "space_group": "C2/c", "cell": {"a": 18.065, "b": 8.643, "c": 12.542, "beta": 130.34}, "sites": [["Cs", "8f", 0.1463, 0.1479, 0.2311], ["U", "4e", 0, 0.7004, 0.25], ["Cl", "4e", 0, 0.397, 0.25], ["Cl", "8f", 0.0781, 0.0377, 0.9132], ["Cl", "8f", 0.1039, 0.2997, 0.6793], ["Cl", "8f", 0.1553, 0.3816, 0.0015]]}}, "notes_on_the_results": {"notes": ["The lowest orders that were compared lie within 1 meV per magnetic atom of each other, so in this method the crystal would order only below about 10 K, if at all, unless other pairs of spins couple more strongly.", "The magnetic order is undecided, since the lowest states are too close to rank with confidence.", "Occupations of the f shells' natural orbitals, out of 1 for each spin, with U = 1 eV on uranium: U, majority 0.99, 0.25, 0.20, 0.18, 0.12, 0.11, 0.06 and minority 0.17, 0.13, 0.11 × 2, 0.10, 0.06, 0.03. These 5f orbitals are found without spin–orbit coupling, which would mix them, so the real states are combinations of them.", "The electrons with a U may settle in several states, and this is the lowest that a search found in this cell.", "The band gap is indirect, from a point near k = (0.05, 0.45, −0.04) to Γ. Both edges of the gap belong to the majority spin. The least direct gap within one spin lies at a point near k = (0.19, 0.46, −0.12). Here k is in the reciprocal axes of the conventional cell."]}, "run_times": {"relaxation_and_ground_state": ["The learned potential PET-OMat, first guess at the structure, which DFT may not use (20 atoms): 12 s on 4 vCPUs (AMD EPYC).", "r²SCAN+U single point, 8 runs (20 atoms): from 49 s (16 k-points, light settings) to 2.6 min (16 k-points, spin-polarised, light settings) on 4 vCPUs (Intel Xeon), summing to 14 min.", "r²SCAN+U single point, 10 runs (spin-polarised): from 30 s (20 atoms, 18 k-points, light settings) to 4.3 min (20 atoms, 60 k-points) on 16 vCPUs (Intel Xeon), summing to 14 min.", "r²SCAN+U search for the lowest filling of the orbitals, 2 runs (20 atoms, 9 k-points, spin-polarised, light settings): 60 s to 5.7 min each on 4 vCPUs (Intel Xeon).", "r²SCAN+U relaxation (20 atoms, 16 k-points, spin-polarised, 14 steps): 6.9 min on 16 vCPUs (Intel Xeon).", "r²SCAN+U single point with band energies, 4 runs (20 atoms, spin-polarised): from 33 s (16 k-points, bands at 14 k-points) to 1.7 min (60 k-points, bands at 49 k-points) on 16 vCPUs (Intel Xeon), summing to 4.9 min.", "r²SCAN+U+SOC single point with band energies, 2 runs (20 atoms, 16 k-points): 4.9 min (bands at 14 k-points) and 57 min (with a search for the band edges over many further k-points) on 16 vCPUs (Intel Xeon).", "Together these used 25 vCPU-hours."]}}